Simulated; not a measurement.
{"reaction": "ReI6 → ReI5 + I", "what": "Loss of I from rhenium hexaiodide as a radical, in the gas", "about": "Each species is calculated as one uncharged molecule in vacuum, in its lowest form found, whatever its form in a real solid, liquid or vapour. Molecules are chosen to fill series, and some have never been made.", "series": ["Loss of I from MI6 as a radical, in the gas", "Loss of X from ReX6 as a radical, in the gas", "Loss of I from ReIₙ as a radical, in the gas"], "method": {"program": "The DFT code, in Gaussian basis sets, with all electrons and scalar relativity (X2C).", "structures": "Shapes, conformers and spins were searched with the learned potential OrbMol-v2. The lowest few of each spin were then relaxed in PBE0-D3(BJ), which also gave the harmonic vibrations. That used x2c-TZVPPall on C and H, and the energies' basis on other atoms.", "energies": "Single points on those structures, each with a search for lower electronic states, in x2c-TZVPPall (quadruple zeta from K on) with added diffuse functions, and with no counterpoise correction. Open shells are unrestricted, and so is a singlet where that lowers it. Each species has the spin that is lowest in ωB97M-V, which is the main method. ωB97M(2) is a double hybrid. Its second-order term can fail badly for a partly filled d shell, above all in the first row.", "thermal_terms": "An ideal gas at 1 bar, of rigid rotors with PBE0-D3(BJ)'s unscaled harmonic vibrations. The entropy of modes under about 100 cm⁻¹ is damped by Grimme's formula. Only one conformer counts, so entropies and free energies of floppy molecules are rough. All the methods share these terms, and the spin–orbit shift.", "charges_and_bond_orders": "Intrinsic charges and spin populations come from the DFT code's own form of intrinsic atomic orbitals, and bond orders are Wiberg–Mayer indices in similar orbitals.", "spin_orbit_coupling": "Its shift is that of self-consistent two-component PBE0, in a triple-zeta basis with spin–orbit core potentials on heavy atoms. A light degenerate radical has its first-order lowering instead, and a free F, Cl or Br atom has its hydride's shift plus that lowering (an atom's from the DFT code's built-in PBE atom)."}, "check_against_measurements": "On 30 measured transition metals' bond enthalpies (nearly all to F, Cl or methyl, and none of them to Zr or Hf), ωB97M-V is off by a mean of 18 kJ/mol (4.8%), and passes the marks that were set beforehand. Its changes between like molecules are 23% off, and 47 of the 49 clear ones have the right sign. The other methods' mean errors are PBE0-D3(BJ) 3.7%, r²SCAN-D4 6.2%, ωB97M(2) 5.3%, CCSD(T) 3.8% on 25. CCSD(T)'s leaves out 1 case with a free Cu atom or opposed spins, withheld by a rule made after this check showed that such values can be far off.", "check_of_the_search": "Of 139 random reactions that were searched again, with 2.5 times the effort and other random starts, 0 of 263 species and 2 of 32 saddles came out over 4 kJ/mol lower. The largest fall in a barrier was 41 kJ/mol (13%). The reaction enthalpies moved by a mean of 0.1 kJ/mol (0.04%). That leaves out 1 whose repeat hadn't ended.", "doubts": ["Some of these results are doubtful; see the notes after them."], "products_less_reactants": {"enthalpy_at_298_K_kJ_per_mol": {"ωB97M-V": -4.5, "PBE0-D3(BJ)": 35.5, "r²SCAN-D4": 45.8, "ωB97M(2)": 10.2}, "agreement": "The 4 values disagree on its sign. They span 50 kJ/mol, or 1107% of ωB97M-V's.", "no_value": {"CCSD(T)": "A species has opposed spins, which this run wasn't set up to hold."}, "its_parts_kJ_per_mol": {"ωB97M-V electronic energy": 17.8, "spin–orbit shift": -21.3, "PBE0-D3(BJ) zero-point energy": 0.1, "heating to 298 K": -1.1}, "PBE0-D3(BJ)_entropy_at_298_K_J_per_mol_K": 123, "ωB97M-V_Gibbs_energy_at_1_bar_kJ_per_mol": {"298 K": -41, "500 K": -69, "700 K": -97}, "D3(BJ)_dispersion's_part_of_PBE0's_value_kJ_per_mol": 16.6}, "the_broken_bond_in_PBE0-D3(BJ)": {"ligand": "I", "distances_Å": {"Re–I": 2.893}, "bond_order": 0.57, "relaxed_force_constant_N_per_m": 21, "ligand's_intrinsic_charge_e": -0.15, "ligand's_Bader_charge_e": -0.16, "electronic_energy_to_part_the_unrelaxed_fragments_kJ_per_mol": 96, "their_relaxation_afterwards_kJ_per_mol": {"the rest": -39, "the ligand": 0}}, "ceilings_on_the_rate": {"method": "A rough ceiling, as no path was searched: the equilibrium constant, times the rate at which the two products would rejoin if every collision of hard spheres 5 Å across did so, and at most kT/h. A barrier to rejoining, a change of spin or the need to line up makes the real rate lower, perhaps by powers of ten. It's the forward rate alone, in the high-pressure limit, so a small molecule at a reactor's pressure can be far slower, and a surface far faster. The rates aren't checked against measurements, and an error of 10 kJ/mol changes one 8-fold at 300 °C. The methods share their entropies, whose error can be tenfold too, and isn't in the spread.", "200 °C": {"log10_of_the_rate_per_s": {"ωB97M-V": 13.0, "PBE0-D3(BJ)": 12.3, "r²SCAN-D4": 11.2, "ωB97M(2)": 13.0}, "spread_across_methods_in_powers_of_ten": 1.8, "at the cap that kT/h sets": ["ωB97M-V", "ωB97M(2)"]}, "300 °C": {"log10_of_the_rate_per_s": {"ωB97M-V": 13.1, "PBE0-D3(BJ)": 13.1, "r²SCAN-D4": 12.2, "ωB97M(2)": 13.1}, "spread_across_methods_in_powers_of_ten": 0.9, "at the cap that kT/h sets": ["ωB97M-V", "PBE0-D3(BJ)", "ωB97M(2)"]}, "400 °C": {"log10_of_the_rate_per_s": {"ωB97M-V": 13.1, "PBE0-D3(BJ)": 13.1, "r²SCAN-D4": 12.8, "ωB97M(2)": 13.1}, "spread_across_methods_in_powers_of_ten": 0.3, "at the cap that kT/h sets": ["ωB97M-V", "PBE0-D3(BJ)", "ωB97M(2)"]}}, "species": [{"species": "ReI6", "name": "rhenium hexaiodide", "formula": "I6Re", "spin": "doublet", "⟨S²⟩_in_ωB97M-V": 1.834, "starts_relaxed": {"by the learned potential": 16, "by DFT, until clearly higher": 5}, "in_PBE0-D3(BJ)": {"bonds_to_the_centre": [{"ligand": "I", "count": 4, "distances_Å": {"Re–I": 2.651}, "bond_order": 0.79, "relaxed_force_constant_N_per_m": 77, "ligand's_intrinsic_charge_e": -0.09}, {"ligand": "I", "count": 1, "distances_Å": {"Re–I": 2.893}, "bond_order": 0.57, "relaxed_force_constant_N_per_m": 21, "ligand's_intrinsic_charge_e": -0.15}, {"ligand": "I", "count": 1, "distances_Å": {"Re–I": 2.58}, "bond_order": 0.99, "relaxed_force_constant_N_per_m": 180, "ligand's_intrinsic_charge_e": -0.12}], "angles_degrees": {"I–Re–I": [79, 88, 101, 158, 180]}, "centre's_charge_e": {"intrinsic": 0.66, "Bader": 1.05}, "centre's_intrinsic_spin_population": 2.03, "dipole_moment_D": 0.63, "highest_filled_level_eV": -7.05, "orbital_gap_eV": 1.7, "zero_point_energy_kJ_per_mol": 8.5, "entropy_at_298_K_J_per_mol_K": 541, "strongest_harmonic_infrared_bands_[cm⁻¹,km/mol]": [[146, 1], [179, 34], [204, 27]], "atoms_Å": "Re 0.000 0.000 0.000; I -0.122 1.884 -1.861; I -2.337 -0.883 -0.882; I -1.806 1.896 1.229; I 1.612 -1.689 -1.099; I 1.706 1.547 1.311; I -0.519 -1.211 2.299"}}, {"species": "ReI5", "name": "rhenium pentaiodide", "formula": "I5Re", "spin": "triplet", "⟨S²⟩_in_ωB97M-V": 2.037, "spins_tried": ["singlet", "triplet"], "electronic_energies_of_other_low_spins_over_this_one_kJ_per_mol": {"broken-symmetry singlet (a mixture of spins, with ⟨S²⟩ = 1.01 in ωB97M-V)": {"ωB97M-V": 30.5, "PBE0-D3(BJ)": 27.7, "r²SCAN-D4": 25.5, "ωB97M(2)": 22.9}}, "starts_relaxed": {"by the learned potential": 34, "by DFT, until clearly higher": 11}, "in_PBE0-D3(BJ)": {"bonds_to_the_centre": [{"ligand": "I", "count": 2, "distances_Å": {"Re–I": 2.653}, "bond_order": 0.85, "relaxed_force_constant_N_per_m": 130, "ligand's_intrinsic_charge_e": -0.26}, {"ligand": "I", "count": 3, "distances_Å": {"Re–I": 2.561}, "bond_order": 1.03, "relaxed_force_constant_N_per_m": 179, "ligand's_intrinsic_charge_e": -0.05}], "angles_degrees": {"I–Re–I": [90, 120, 180]}, "centre's_charge_e": {"intrinsic": 0.67, "Bader": 1.03}, "centre's_intrinsic_spin_population": 1.71, "dipole_moment_D": 0.01, "highest_filled_level_eV": -7.02, "orbital_gap_eV": 2.49, "zero_point_energy_kJ_per_mol": 8.6, "entropy_at_298_K_J_per_mol_K": 483, "strongest_harmonic_infrared_bands_[cm⁻¹,km/mol]": [[191, 61], [227, 39]], "atoms_Å": "Re 0.000 0.000 0.000; I -0.143 -1.396 -2.252; I -2.070 -1.220 0.889; I 2.335 -0.954 0.443; I -0.261 2.172 -1.331; I 0.142 1.398 2.250"}}, {"species": "I", "name": "iodine atom", "formula": "I", "smiles": "[I]", "spin": "doublet", "⟨S²⟩_in_ωB97M-V": 0.753}], "notes_on_the_results": {"doubts": ["Without the double hybrid the functionals' values of the reaction energy still span 50 kJ/mol, and no CCSD(T) decides between them.", "In ωB97M-V, ReI6 is a mixture of spins (⟨S²⟩ is 1.83, against 0.75 for a pure doublet), and its energy isn't corrected for that.", "In PBE0-D3(BJ), ReI6 has a rearranged form, with 1 I–I bond formed, that is about 11 kJ/mol lower. The values are for the intact form."]}, "run_times": ["search over shapes, conformers and spins, with the learned potential OrbMol-v2, 2 runs (6 to 7 atoms): 26 to 27 s each on 4 vCPUs (AMD EPYC).", "PBE0-D3(BJ) relaxations and vibrations, in the DFT code (7 atoms): 9,360 s on 16 vCPUs (AMD EPYC).", "single points in four functionals, with PBE0's charges and bond orders, in the DFT code, 2 runs (7 atoms): 990 to 1,560 s each on 16 vCPUs (AMD EPYC, Intel Xeon).", "PBE0-D3(BJ) relaxations and vibrations, in the DFT code (6 atoms): 22,703 s on 8 vCPUs (AMD EPYC).", "single points in four functionals, with PBE0's charges and bond orders, in the DFT code, 3 runs (6 atoms): 588 to 1,430 s each on 8 vCPUs (AMD EPYC, Intel Xeon).", "PBE0-D3(BJ) relaxations and vibrations, in the DFT code (1 atoms): 6 s on 4 vCPUs (AMD EPYC).", "single points in four functionals, with PBE0's charges and bond orders, in the DFT code (1 atoms): 7 s on 4 vCPUs (AMD EPYC).", "PBE0 single points without and with spin–orbit coupling, in the DFT code, 2 runs (6 to 7 atoms): 275 to 523 s each on 8 vCPUs (AMD EPYC).", "CCSD(T) in a triple-zeta basis, and MP2 in a quadruple-zeta one, in the DFT code, 2 runs (6 to 7 atoms): 329 to 916 s each on one H200.", "CCSD(T), not tried on CPUs once it had given no value on a GPU: 1 s on 4 vCPUs (AMD EPYC).", "PBE0 single points without and with spin–orbit coupling, in the DFT code (1 atoms): 4 s on 4 vCPUs (AMD EPYC).", "CCSD(T) in a triple-zeta basis, and MP2 in a quadruple-zeta one, in the DFT code (1 atoms): 5 s on 4 vCPUs (AMD EPYC).", "PBE0-D3(BJ) single points of the two unrelaxed fragments, in the DFT code (6 atoms): 124 s on 8 vCPUs (AMD EPYC).", "ωB97M-V relaxation and vibrations, in the DFT code, 2 runs (6 to 7 atoms): 4,036 to 4,757 s each on 16 vCPUs (AMD EPYC, Intel Xeon)."]}